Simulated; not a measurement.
{"formula": "Co2FeO4", "space_group": "Imma", "property": "surface energy and band edges", "of": {"face": "(1 1 0)", "terminations": ["CoFeO4, with Co at 1.04 Å beneath it as cut", "Co, with CoFeO4 at 1.03 Å beneath it as cut"]}, "method": {"name": "r²SCAN+U (U = 2.3 eV on Co and 2.5 eV on Fe) on a slab", "program": "dft"}, "notes": ["The cut breaks 11.7 Co–O (1.94 to 1.98 Å) and 5.8 Fe–O (2.00 to 2.01 Å) bonds per nm², for the two new faces together.", "The slab's two sides differ, so its energy and stress are their means, and any pair of numbers is in the order of the terminations.", "The slab is bare and stoichiometric. A learned potential (PET-OMat) chose its cut and starting positions, from which r²SCAN+U relaxed it, with its middle held.", "The remaining notes are on the crystal's structure and ground state.", "In our tests on oxides, the gap in r²SCAN with a U missed measured ones by 0.5 eV on average, and was about as often too wide as too narrow.", "r²SCAN+U can choose the wrong magnetic order, or give one to a crystal that really has none."], "caution": "Some of these results are doubtful; see the notes after them.", "structure": {"cell": {"a": 5.822, "b": 5.88, "c": 8.279}, "sites": [["Co", "4c", 0.25, 0.25, 0.25], ["Co", "4e", 0, 0.25, 0.6229], ["Fe", "4a", 0, 0, 0], ["O", "8h", 0, 0.0299, 0.2437], ["O", "8i", 0.2329, 0.25, 0.0171]], "relaxed_in": "r²SCAN+U (U = 2.3 eV on Co and 2.5 eV on Fe)", "starting_structure": "a calculated one from the Materials Project", "slab": {"atoms": 70, "thickness_A": 20.7, "surface_cell": {"a": 5.85, "b": 5.85, "gamma": 90.0}}}, "values": {"mean_surface_energy_J_per_m2": null, "ionisation_energy_eV": null, "electron_affinity_eV": null}, "ground_state": {"method": "r²SCAN+U", "program": "dft", "energy_above_hull_meV_per_atom": 29, "magnetic_order": "ferrimagnetic"}, "notes_on_the_results": {"notes": ["Those differ slightly, which adds to the error of any difference between the runs, and can by itself fail a check.", "The slab, or the cell that it's set against, may not have kept the crystal's state of spins and orbitals, since the slab has under a quarter of that cell's gap. So its figures are unreliable, and none is given as a value.", "In the slab's middle, the orbitals that have a U started from the crystal's own filling. Near its faces they went on from a thinner slab's, which had started from that too. The free atoms were slightly shaken. Some or all of the outer Co ions ended in another filling than the crystal's. The outer ions' other fillings weren't searched, and one may lie lower."], "on_the_method": {"known_error": "None applies, since it gives no value."}}, "run_times": {"this_property": ["The learned potential PET-OMat, first guess at the structure, which DFT may not use (14 atoms): 10 s on 4 vCPUs (AMD EPYC).", "The learned potential PET-OMat, screening and relaxations of candidate slabs, 3 runs (at most 96 atoms): from 2.2 min (1 face) to 7.0 min (12 faces) on 16 vCPUs (AMD EPYC), summing to 13 min.", "r²SCAN+U single point, 25 runs (spin-polarised): from 14 s (14 atoms, 225 k-points) to 86 min (70 atoms, 100 k-points, cell with vacuum) on 16 vCPUs, summing to 4.8 h.", "r²SCAN+U single point, 3 runs (14 atoms, 96 k-points, spin-polarised): 30 to 44 s each on 4 vCPUs (Intel Xeon), summing to 1.8 min.", "r²SCAN+U single point (140 atoms, 50 k-points, spin-polarised, cell with vacuum): 1.8 h on 32 vCPUs (Intel Xeon).", "r²SCAN+U relaxation in a fixed cell (42 atoms, 9 k-points, spin-polarised, cell with vacuum, 9 steps): 28 min on 16 vCPUs (AMD EPYC).", "r²SCAN+U relaxation in a fixed cell, 14 runs (spin-polarised): from 36 s (14 atoms, 96 k-points, 5 steps) to 34 min (70 atoms, 49 k-points, cell with vacuum, 5 steps) on 16 vCPUs, summing to 2.8 h.", "r²SCAN+U single point with band energies, 4 runs (spin-polarised, cell with vacuum): from 17 min (140 atoms, 15 k-points, bands at 22 k-points) to 42 min (140 atoms, 9 k-points, bands at 20 k-points) on 16 vCPUs, summing to 1.8 h.", "r²SCAN+U single point with band energies (14 atoms, 48 k-points, bands at 1 k-point, spin-polarised): 19 s on 4 vCPUs (Intel Xeon).", "HSE06 single point with band energies (14 atoms, 48 k-points, bands at 2 k-points, spin-polarised): 66 s on 16 vCPUs (Intel Xeon).", "HSE06 single point, with its SCF unconverged, 2 runs (42 atoms, 16 k-points, spin-polarised, cell with vacuum): 6.8 to 44 min each on 16 vCPUs.", "HSE06 single point, with its SCF unconverged, 5 runs (84 atoms, spin-polarised, cell with vacuum): from 43 min to 63 min (both of those: 6 k-points) on 32 vCPUs (Intel Xeon), summing to 4.2 h.", "HSE06 single point, unfinished (84 atoms, 4 k-points, spin-polarised, cell with vacuum): 5.0 h on 32 vCPUs (Intel Xeon).", "r²SCAN+U single point, with its SCF unconverged (70 atoms, 16 k-points, spin-polarised, cell with vacuum): 39 min on 16 vCPUs (AMD EPYC).", "r²SCAN+U single point, with its SCF unconverged, 2 runs (70 atoms, 100 k-points, spin-polarised, cell with vacuum): 3.4 to 6.1 h each on 32 vCPUs (Intel Xeon).", "r²SCAN+U single point (70 atoms, 16 k-points, spin-polarised, cell with vacuum): 2.0 h on 32 vCPUs (AMD EPYC).", "r²SCAN+U single point, out of memory (70 atoms, 100 k-points, spin-polarised, cell with vacuum): 18 s on 32 vCPUs (Intel Xeon).", "Together these used 904 vCPU-hours.", "These runs were for 6 cuts of its faces together."]}}